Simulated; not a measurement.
{"formula": "C9H12Br2CuN4O3", "space_group": "P-1", "property": "band gap", "method": {"name": "HSE06, without phonons or spin–orbit coupling", "program": "dft", "known_error": "In our tests on nine magnetic oxides of copper, HSE06's gap was always wider than the measured one, by 1.4 eV on average."}, "notes": ["Excitations within a partly filled d shell can absorb light far below this gap.", "Coordinates of k are in the reciprocal axes of the conventional cell.", "The remaining notes are on the crystal's structure and ground state.", "r²SCAN binds monovalent Cu in oxides too weakly against divalent Cu and the metal, by about 0.1 eV for each Cu atom in our test against measurement. So it makes Cu₂O unstable against CuO and Cu, though the real one is stable. r²SCAN binds monovalent Cu in halides too weakly against divalent Cu and the metal, by 0.3 to 0.5 eV for each Cu atom in our tests against measurement. So it makes the real CuCl, CuBr and CuI unstable, and halides with less Cu too stable.", "r²SCAN+rVV10 can choose the wrong magnetic order, or give one to a crystal that really has none."], "caution": "The crystal's structure or ground state is in some doubt; see the notes after the results.", "values": {"band_gap_eV": 2.66, "gap_type": "indirect, but nearly direct", "valence_top_at": "zone-boundary point k = (0, 0.5, 0)", "conduction_bottom_at": "zone-boundary point k = (0.5, 0, 0)", "least_direct_gap_eV": 2.68, "least_direct_gap_at": "zone-boundary point k = (0, 0.5, 0)", "sizes_of_the_largest_moments_within_atomic_spheres_μB": {"Cu": 0.72}}, "structure": {"cell": {"a": 7.5, "b": 8.684, "c": 10.546, "alpha": 95.03, "beta": 97.17, "gamma": 108.29}, "sites": [["Cu", "2i", 0.228, 0.2323, 0.1845], ["C", "2i", 0.0219, 0.9603, 0.3028], ["C", "2i", 0.0284, 0.8578, 0.4007], ["C", "2i", 0.0957, 0.3409, 0.9705], ["C", "2i", 0.1559, 0.0705, 0.7791], ["C", "2i", 0.1746, 0.9786, 0.8841], ["C", "2i", 0.2089, 0.875, 0.4845], ["C", "2i", 0.3012, 0.2888, 0.6602], ["C", "2i", 0.3174, 0.1989, 0.7593], ["C", "2i", 0.4932, 0.754, 0.1552], ["O", "2i", 0.1811, 0.0707, 0.2969], ["O", "2i", 0.252, 0.3676, 0.043], ["O", "2i", 0.3774, 0.8499, 0.1921], ["N", "2i", 0.0344, 0.86, 0.9088], ["N", "2i", 0.0622, 0.7796, 0.0097], ["N", "2i", 0.0784, 0.426, 0.874], ["N", "2i", 0.1312, 0.2573, 0.5853], ["H", "2i", 0.0457, 0.5899, 0.1853], ["H", "2i", 0.1273, 0.3277, 0.5108], ["H", "2i", 0.1906, 0.816, 0.0739], ["H", "2i", 0.1855, 0.8003, 0.5624], ["H", "2i", 0.1959, 0.5147, 0.8579], ["H", "2i", 0.284, 1.0033, 0.5227], ["H", "2i", 0.3019, 0.8357, 0.4264], ["H", "2i", 0.3118, 0.011, 0.9461], ["H", "2i", 0.4189, 0.3869, 0.6381], ["H", "2i", 0.4125, 0.6283, 0.1638], ["H", "2i", 0.4502, 0.9669, 0.209], ["H", "2i", 0.4903, 0.2408, 0.946], ["Br", "2i", 0.1924, 0.4668, 0.3485], ["Br", "2i", 0.4366, 0.7465, 0.789]], "relaxed_in": "r²SCAN+rVV10", "starting_structure": "a measured one from the Crystallography Open Database"}, "ground_state": {"method": "r²SCAN+rVV10", "program": "dft", "energy_above_hull_meV_per_atom": 213, "band_gap_eV": 1.23, "magnetic_order": "antiferromagnetic", "kind_of_order_is_decided_in_this_method": false}, "notes_on_the_results": {"notes": ["The remaining notes are on the crystal's structure and ground state.", "The magnetic order is undecided, since the lowest states are too close to rank with confidence."]}, "run_times": {"this_property": ["HSE06 single point with band energies (62 atoms, 12 k-points, bands at 6 k-points, spin-polarised): 80 s on 32 vCPUs (AMD EPYC)."]}}